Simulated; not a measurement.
{"formula": "Y3Ga4Ge2", "space_group": "P-62m", "property": "Bader charges", "method": {"name": "r²SCAN, with Bader's analysis of the density", "program": "our DFT code", "known_error": "In our tests on over 100 crystals, our DFT code's and VASP's mean charges of an element differed by 0.01 e in the median, and by about 0.3 e at most, in perchlorates, where our DFT code's match a calculation with all the electrons."}, "notes": ["Sites are numbered by element in the order of the structure's list, and are given only where an element's atoms differ by 0.05 e or more.", "A Bader charge is not an oxidation state: in a salt it's usually smaller, and in an alloy it also counts how the atoms share the space.", "Our own script averages the atoms' charges, and gives any maximum of the density on a bond between two like atoms of a non-metal or metalloid to those atoms.", "Electrons between the atoms, as in an electride, count as an atom's unless the density has a maximum there."], "structure": {"cell": {"a": 7.153, "c": 4.125}, "sites": [["Y", "3f", 0.3891, 0, 0], ["Ga", "1a", 0, 0, 0], ["Ga", "3g", 0.7402, 0, 0.5], ["Ge", "2d", "1/3", "2/3", 0.5]], "relaxed_in": "r²SCAN", "starting_structure": "a calculated one from the Alexandria database"}, "values": {"mean_charges_e": {"Y": 1.54, "Ga": -0.44, "Ge": -1.44}, "charges_of_unlike_sites_e": {"Ga1": -0.55, "Ga2": -0.4}, "mean_basin_volumes_Å3": {"Y": 16.3, "Ga": 20.3, "Ge": 26.3}}, "ground_state": {"method": "r²SCAN", "program": "our DFT code", "energy_above_hull_meV_per_atom": 99, "magnetic_order": "none"}, "notes_on_the_results": {"notes": ["The remaining notes are on the crystal's structure and ground state.", "Another structure of this formula, one from Alexandria in space group C2/m, lies 99 meV per atom below the crystal."]}, "run_times": {"this_property": ["Our DFT code, r²SCAN single point with Bader charges (9 atoms, 588 k-points): 54 s on 4 vCPUs (Intel Xeon)."]}}